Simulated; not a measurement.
{"property": "XPS core-level shifts at a defect", "host": "monoclinic ZrO₂", "formula": "ZrO2", "space_group": "P2_1/c", "defect": "N on a site of O", "symbol": "N_O(-1)", "charge": -1, "series": ["Core-level shifts of the host's atoms around a guest on a site of O in monoclinic ZrO₂"], "method": "Every value is calculated by DFT, and not measured, in the plane-wave PAW program VASP 6.6.1. The cell has 144 sites, on a lattice from r²SCAN in our DFT code, with one mean-value k-point, a cutoff of 410 eV and the PAW files N, O and Zr_sv. The start is the lowest state of this charge in an earlier search of many sites, shapes and spins, in r²SCAN and HSE06. Its relaxation is in the meta-GGA r²SCAN, as a closed shell. That state's bonds, charges and core levels are used to choose at most three atoms, within 5.5 Å of the defect. On that structure, r²SCAN, the screened hybrid HSE06 and the GGA PBEsol give each one's binding energy as the difference of two total energies (ΔSCF), without and with a whole core hole. Its electron leaves the cell, the valence electrons relax, and the atoms and the other core electrons are held. The hole has no spin, and there is no spin–orbit coupling. Such an energy holds a constant of the PAW file, so only its shift is given, from a reference in the same supercell. Our own code aligns each cell with the perfect one by its far atoms' core levels, and takes out the potential of a charged defect's images, as Kumagai and Oba's point charges (Phys. Rev. B 89, 195205) in the crystal's calculated static permittivity. Bader charges are from critic2, with the smooth valence density summed in the whole density's basins, so they can differ from all-electron ones. The warm-ups start from neutral atoms' density, which in a charged cell draws a harmless warning from VASP's mixer (BRMIX).", "definitions": "A positive shift is to a higher binding energy. It's that between two peaks of one sample, with one Fermi level, in the limit of few defects. A defect that moves the Fermi level also moves all the peaks together, which isn't counted. A charged defect's own potential is counted, with no screening by free carriers or by a nearby defect of the other sign. The initial-state part is from the Kohn–Sham core level in the ground state, and the screening part is the rest, which is negative where the electrons screen the hole better than at the reference. The final state is the one that an SCF with a closed shell reached, and there are no satellites, widths or intensities. Few atoms lie beside a dilute defect, so a shift doesn't show that its peak could be seen. A small v is a vacancy.", "lab_check": "This method missed its lab check, whose mark was a mean miss of 25%. On 36 shifts of a host's atom with one or two known bonds changed, r²SCAN's mean miss was 0.63 eV, or 56% of the measured shifts' mean size (59% in HSE06 and 52% in PBEsol). Of the 34 that were measured at 0.3 eV or more, it gave 33 the right sign and 1 almost no shift, but it gave the smaller shift of Si–H in silicon the wrong sign. All are lines of O, C, Si, Ge or As, so no metal's line was checked, and none was measured at a lone defect in a bulk crystal. They are of the same bond at a surface, at an interface or in a film, where its strain, screening and charge differ. Our shift was too large in 13 of the 14 where our defect was charged (mostly O–H), and too small in 15 of the 22 where it was neutral. On 6 shifts between two forms of a guest, mostly in heavily doped or implanted samples, r²SCAN's mean miss was 2.55 eV (89%), with every sign right. Most of that miss is from two shifts in SiO₂ between forms of opposite charge, which it made about 2.5 times too large.", "known_error": "In our tests in r²SCAN, a cell about twice as large moved 35 shifts at 16 charged defects by a mean 0.02 eV (1.5% of their mean size) and at most 0.08, and 12 shifts at 6 neutral ones by a mean 0.04 eV (6%) and at most 0.15, at a deep defect in silicon. A cutoff of 600 eV with harder PAW files for the light elements moved 20 shifts by a mean 0.01 eV (0.7%). Like atoms' core levels in the perfect cells differ by up to 0.04 eV, and mostly by under 0.01, so a shift of under 0.1 eV means little. Searching 61 defects again, with three times the random moves, found a lower state at 7 of their 183 stable charges (4%).", "notes": ["N's own line isn't given, as this defect is the reference for N's other forms in this crystal."], "lines": [{"line": "Zr 3d", "atom": "Zr3", "which": "the Zr whose bonds the defect changes most, or one of several such, which is on or near a site of its own, 2.1 Å from the nearest part of the defect", "neighbours_in_r²SCAN": "6 O at 2.07 to 2.28 Å and 1 N at 2.13 Å", "Bader_charge_in_r²SCAN_e": 2.6, "against": "the line of Zr in the perfect crystal", "shift_eV": {"r²SCAN": -0.65, "HSE06": -0.69, "PBEsol": -0.6}, "agreement_between_methods": "The three methods agree on the sign. They span 0.09 eV, or 14% of their mean size.", "parts_in_r²SCAN_eV": {"initial_state": -0.52, "screening": -0.13}, "alignment_and_images_included_in_r²SCAN_eV": -0.14, "reference_sites_in_r²SCAN": [{"neighbours": "7 O at 2.05 to 2.27 Å", "Bader_charge_e": 2.66}]}, {"line": "O 1s", "atom": "O18", "which": "of the O at and around the defect, the one with the largest initial-state shift, which is on or near a site of its own, 4.3 Å from the nearest part of the defect", "neighbours_in_r²SCAN": "3 Zr at 2.05 to 2.14 Å", "Bader_charge_in_r²SCAN_e": -1.31, "against": "the line of O on the same kind of site in the perfect crystal", "shift_eV": {"r²SCAN": -0.33, "HSE06": -0.33, "PBEsol": -0.31}, "shift_from_the_mean_line_of_all_its_sites_eV": {"r²SCAN": -0.55, "HSE06": -0.58, "PBEsol": -0.54}, "agreement_between_methods": "The three methods agree on the sign. They span 0.02 eV, or 6% of their mean size.", "parts_in_r²SCAN_eV": {"initial_state": -0.3, "screening": -0.03}, "alignment_and_images_included_in_r²SCAN_eV": -0.13, "reference_sites_in_r²SCAN": [{"share": 0.5, "neighbours": "4 Zr at 2.15 to 2.27 Å", "Bader_charge_e": -1.36, "shift_from_the_mean_eV": 0.22}, {"is_this_atom's": true, "share": 0.5, "neighbours": "3 Zr at 2.05 to 2.16 Å", "Bader_charge_e": -1.3, "shift_from_the_mean_eV": -0.22}]}], "structure_in_r²SCAN": {"shape": "One N lies on a 4-fold site of O, with 4 Zr at 2.11 to 2.19 Å and 4 O at 2.59 to 2.72 Å. The site of O that holds N is of kind 1 of 2, which has 4 Zr at 2.15 to 2.27 Å in the perfect crystal.", "largest_force_eV_per_Å": 0.03, "triplet_above_the_closed_shell_at_this_structure_and_k_point_eV": 4.1, "nearest_and_most_shifted_atoms": {"columns": "atom, x, y and z (Å from the defect's middle), Bader charge (e), and initial-state shift (eV; O 1s and Zr 3d) from its own site in the perfect crystal, or for one of the defect's own atoms from its reference", "rows": ["N1 0.000 0.000 0.000 -1.68 –", "Zr2 0.652 1.457 1.387 +2.60 -0.51", "Zr3 -1.531 -1.094 0.991 +2.60 -0.52", "Zr4 1.064 -1.508 -1.171 +2.62 -0.37", "Zr5 -1.101 1.029 -1.587 +2.61 -0.47", "O6 -2.396 -0.420 -0.891 -1.30 -0.29", "O7 -0.482 2.599 -0.226 -1.36 -0.23", "O8 0.455 -0.068 -2.657 -1.36 -0.18", "O9 -0.430 -0.067 2.684 -1.35 -0.18", "O10 -0.473 -2.722 -0.205 -1.36 -0.20", "O11 2.406 0.375 1.732 -1.30 -0.20", "O12 2.845 -0.463 -0.910 -1.30 -0.17", "O13 1.892 -2.258 0.703 -1.30 -0.20", "O14 -2.777 0.370 1.756 -1.30 -0.21", "O15 1.881 2.976 0.684 -1.31 -0.21", "O16 -0.905 2.605 2.412 -1.36 -0.19", "O17 -3.283 -2.259 0.688 -1.30 -0.26", "O18 2.298 -3.070 -1.926 -1.31 -0.30", "Zr19 -4.048 -1.568 -1.188 +2.65 -0.25"]}, "primitive_cell_Å": ["5.1534 0.0000 -0.0098", "0.0000 5.2249 0.0000", "-0.8617 0.0000 5.2606"], "supercell_matrix": [[-1, -2, -1], [1, -2, 1], [-2, 1, 1]], "nearest_image_Å": 12.5}, "run_times": ["r²SCAN relaxation in VASP, with core levels and a triplet's single point (144 atoms): 720 s on 16 vCPUs (Intel Xeon).", "r²SCAN relaxation of the perfect cell in VASP, with core levels and Bader charges (144 atoms): 405 s on 16 vCPUs (AMD EPYC).", "r²SCAN single point in VASP, and its Bader charges in critic2, 2 runs (144 atoms): 221 to 312 s each on 16 vCPUs (AMD EPYC).", "r²SCAN single points without a core hole and with each, in VASP, from a semilocal warm-up, 3 runs (144 atoms): 577 to 805 s each on 16 vCPUs (AMD EPYC).", "HSE06 single point without a core hole, in VASP, from a semilocal warm-up, 2 runs (144 atoms): 1,351 to 1,479 s each on 16 vCPUs (AMD EPYC).", "HSE06 single point with a core hole, in VASP, from a semilocal warm-up, 5 runs (144 atoms): 1,023 to 1,271 s each on 16 vCPUs (AMD EPYC).", "PBEsol single points without a core hole and with each, in VASP, from a semilocal warm-up, 3 runs (144 atoms): 239 to 523 s each on 16 vCPUs (AMD EPYC).", "PBEsol single point without a core hole, in VASP, from a semilocal warm-up (144 atoms): 140 s on 16 vCPUs (AMD EPYC)."]}